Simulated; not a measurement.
{"formula": "BaBiO3", "space_group": "P2_1/c", "property": "relaxed structure and formation energy", "method": {"name": "r²SCAN", "program": "dft", "known_error": "On oxides and halides in our tests, it missed measured formation enthalpies by 0.07 eV per atom and volumes by 1% on average."}, "notes": ["A learned potential took the relaxation's first steps, and DFT finished it. No distortion of lower symmetry was looked for, except any that an order of spins or orbitals brings, so the crystal may be unstable against one.", "The values with spin–orbit coupling rest on a further run, with no atom moved. All the others leave it out. In our tests on four compounds of Pb, formation energies lay 0.12 eV per atom below measured enthalpies on average without the coupling, and 0.03 below with it.", "The hull is built from a list of measured and predicted phases of these elements, in the same method. Most of those were relaxed by a learned potential and then loosely by DFT, which in a few left the potential's cell as it was.", "Without spin–orbit coupling, which lowers free atoms of Tl, Pb, Bi and Po, the cohesive energy is too high.", "A label such as Bi1 counts that element's sites, in the structure's order.", "The formation energy is relative to bcc Ba, rhombohedral Bi and O₂ molecules."], "caution": "Some of these results are doubtful; see the notes after them.", "structure": {"cell": {"a": 6.2, "b": 6.155, "c": 10.645, "beta": 125.31}, "sites": [["Ba", "4e", 0.243, 0.0103, 0.7491], ["Bi", "2a", 0, 0, 0], ["Bi", "2d", 0.5, 0, 0.5], ["O", "4e", 0.187, 0.2455, 0.461], ["O", "4e", 0.2127, 0.7295, 0.4616], ["O", "4e", 0.3102, 0.0071, 0.2395]], "relaxed_in": "r²SCAN", "before_relaxation": {"source": "a measured one from the Crystallography Open Database", "space_group": "P2_1/c", "cell": {"a": 6.174, "b": 6.125, "c": 10.606, "beta": 125.33}, "sites": [["Ba", "4e", 0.2448, 0.013, 0.7493], ["Bi", "2a", 0, 0, 0], ["Bi", "2d", 0.5, 0, 0.5], ["O", "4e", 0.1851, 0.2416, 0.4629], ["O", "4e", 0.217, 0.7265, 0.4635], ["O", "4e", 0.3076, 0.0068, 0.2387]]}}, "values": {"formation_energy_eV_per_atom": -1.995, "energy_above_hull_meV_per_atom": 0, "cohesive_energy_eV_per_atom": 4.56, "band_gap_eV": 0.31, "gap_is_direct": false, "least_direct_gap_eV": 1.29, "density_g_per_cm3": 7.9, "volume_Å3_per_atom": 16.57, "magnetic_order": "none", "formation_energy_with_spin_orbit_eV_per_atom": -1.897, "band_gap_with_spin_orbit_eV": 0.23, "least_direct_gap_with_spin_orbit_eV": 1.23, "dimensions_of_bonding": 3, "is_polar": false, "nearest_neighbours_Å": {"Bi–O": 2.13, "Ba–O": 2.7}, "neighbours": {"Ba": "12 O at 2.70 to 3.50 Å [distorted BaO₁₂ cuboctahedron]", "Bi1": "6 O at 2.13 Å [BiO₆ octahedron]", "Bi2": "6 O at 2.30 Å [BiO₆ octahedron]", "O1": "2 Bi at 2.13 and 2.30 Å (161° apart) and 4 Ba at 2.77 to 3.47 Å", "O2": "2 Bi at 2.13 and 2.30 Å (162° apart) and 4 Ba (2 at 2.80 to 2.87 and 2 at 3.27 to 3.42 Å)", "O3": "2 Bi at 2.13 and 2.30 Å (157° apart) and 3 Ba (1 at 2.70, 1 at 3.01 and 1 at 3.22 Å)"}, "shortest_distances_of_other_pairs_Å": {"Ba–Bi": 3.71}, "lowest_mixture_of_other_formulas": [{"formula": "Ba13Bi11O36", "space_group": "P-1", "share_of_atoms": 0.923, "formation_energy_eV_per_atom": -2.031, "structure_is_from": "the Materials Project"}, {"formula": "Bi2O3", "space_group": "P2_1/c", "share_of_atoms": 0.077, "formation_energy_eV_per_atom": -1.284, "structure_is_from": "the Materials Project"}], "energy_above_that_mixture_meV_per_atom": -21}, "measured": ["Measured at an unlisted temperature: a = 6.174 Å, b = 6.125 Å, c = 10.606 Å and β = 125.33° (Kennedy et al., Acta Crystallographica B, 2006; COD 2100569). The relaxed volume is 1.3% larger. In the measured cell, the relaxed fractional coordinates put every atom within 0.04 Å of its measured place.", "Measured on BaBiO3 (orthorhombic): density 7.88 g/cm³.", "Measured: volume 16.36 Å³/atom (diffraction)."], "notes_on_the_results": {"notes": ["With a gap as narrow as this crystal's, r²SCAN can put the wrong valley lowest, as it does in Ge.", "Another structure of this formula, a measured one (COD 2100570) in space group C2/m, is level with the crystal, and has nearly the same volume.", "The relaxed crystal is itself among the listed phases, one from the Materials Project, and the Materials Project or the COD lists a sample in its space group.", "No moments survive from a start with parallel spins.", "The band gap is indirect, from the zone-boundary point k = (0.5, 0.5, 0) to the zone-boundary point k = (0.5, 0, 0). The least direct gap lies at a point near k = (0.5, 0.17, 0). Here k is in the reciprocal axes of the conventional cell.", "In r²SCAN, a gap as narrow as this crystal's is often half the real one, or less."]}, "run_times": {"relaxation_and_ground_state": ["The learned potential PET-MAD, first guess at the structure, which DFT may not use (20 atoms): 11 s on 4 vCPUs (Intel Xeon).", "r²SCAN single point, 2 runs (20 atoms, 36 k-points): 10 s and 33 s (spin-polarised) on 4 vCPUs (AMD EPYC).", "r²SCAN relaxation, 2 runs (20 atoms): 37 s (108 k-points, 2 steps) and 2.2 min (60 k-points, 17 steps) on 16 vCPUs.", "r²SCAN single point with band energies, 3 runs (20 atoms, 72 k-points): from 7 s (bands at 10 k-points) to 20 s (bands at 141 k-points) on 16 vCPUs (AMD EPYC), summing to 38 s.", "r²SCAN+SOC single point with band energies (20 atoms, 36 k-points, bands at 14 k-points): 81 s on 16 vCPUs (Intel Xeon).", "Together these used 80 vCPU-minutes."]}}